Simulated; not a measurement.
{"series": "infrared bands: dissociative adsorption, as the reaction changes (crystal: Si₀.₂₅Ge₀.₇₅; face: (001)-2×1; cover of the other sites: none; at the two atoms of one dimer (bare Si and bare Si))", "what_changes": "the reaction", "about": "These values are gathered from the members' own records, and the series may have further members that aren't given here. A pair of members is compared in the methods that have both. The methods disagree on it if two put it in opposite orders, each by more than any stated margin, and it's otherwise too close to tell if one is within that margin. Signs are counted likewise. A percentage is null where the mean size is within the margin. Agreement between methods doesn't show that they're right.", "quantities": [{"quantity": "the harmonic wavenumber of the mean A–H stretch of AH, after the step, in cm⁻¹", "methods_and_checks": ["Plane-wave PAW DFT on slabs in VASP 6.6.1, with each method's force constants at its own minimum, for the atoms around the named group alone. In the quantity's name, M stands for an added group's central atom, A for one of the face's own atoms other than C, N, O or a chalcogen, and Hal for a halogen. A mean is over r²SCAN+rVV10's modes of that motion, by our code's assignment, whatever their phase or intensity, so neither it nor a highest mode need be where a member's band peaks. The other methods' modes are matched to those. Anharmonicity, which these values lack, lowers a stretch of H by about 4%, or more if it's hydrogen-bonded. Against 31 measured bands of groups on semiconductors, r²SCAN+rVV10's wavenumbers (with anharmonicity for stretches of H, and otherwise harmonic) are a median 0.6% off, or 12 cm⁻¹, with 12 too high. 30 are within 6%, and the worst is 7% off. Of 23 differences of 20 cm⁻¹ or more between like bands, 23 have the right sign, and their median error is 30%. That passed our marks, which were a median of 2.5%, nine in ten within 6%, four signs in five, and differences to 50%."], "members": [{"member": "AsH₃(g) → AsH₂* + H*", "note": "Here it's the mean Si–H stretch of SiH on two Ge and Si.", "r²SCAN+rVV10": 2160.0, "rev-vdW-DF2": 2077.0, "PBEsol": 2092.0}, {"member": "BH₃(g) → BH₂* + H*", "note": "Here it's the mean Si–H stretch of SiH on two Ge and Si. Its own record lists a doubt.", "r²SCAN+rVV10": 2121.0, "rev-vdW-DF2": 2037.0}, {"member": "GeH₄(g) → GeH₃* + H*", "note": "Here it's the mean Si–H stretch of SiH on two Ge and Si.", "r²SCAN+rVV10": 2152.0, "rev-vdW-DF2": 2065.0, "PBEsol": 2083.0}, {"member": "PH₃(g) → PH₂* + H*", "note": "Here it's the mean Si–H stretch of SiH on two Ge and Si.", "r²SCAN+rVV10": 2161.0, "rev-vdW-DF2": 2078.0, "PBEsol": 2092.0}, {"member": "SiH₂Cl₂(g) → SiHCl₂* + H*", "note": "Here it's the mean Si–H stretch of SiH on two Ge and Si.", "r²SCAN+rVV10": 2158.0, "rev-vdW-DF2": 2074.0, "PBEsol": 2088.0}, {"member": "SiH₃CH₃(g) → SiH₂CH₃* + H*", "note": "Here it's the mean Si–H stretch of SiH on two Ge and Si.", "r²SCAN+rVV10": 2149.0, "rev-vdW-DF2": 2063.0, "PBEsol": 2082.0}, {"member": "SiH₄(g) → SiH₃* + H*", "note": "Here it's the mean Si–H stretch of SiH on two Ge and Si.", "r²SCAN+rVV10": 2152.0, "rev-vdW-DF2": 2065.0, "PBEsol": 2082.0}, {"member": "Si₂H₆(g) → Si₂H₅* + H*", "note": "Here it's the mean Si–H stretch of SiH on two Ge and Si.", "r²SCAN+rVV10": 2152.0, "rev-vdW-DF2": 2065.0, "PBEsol": 2084.0}], "agreement": {"margin": 10.0, "all methods": {"on_each_member's_sign": {"agree": 8, "disagree": 0}, "on_each_pair's_order": {"agree": 7, "disagree": 0, "too_close_to_tell": 21}}, "rev-vdW-DF2 against r²SCAN+rVV10": {"on_each_member's_sign": {"agree": 8, "disagree": 0}, "on_each_pair's_order": {"agree": 9, "disagree": 0, "too_close_to_tell": 19}, "mean_difference": -85.1, "mean_absolute_difference_as_percent_of_the_mean_size": 4.0, "mean_absolute_difference_in_changes_between_members_as_percent_of_their_mean_size": 16.7}, "PBEsol against r²SCAN+rVV10": {"on_each_member's_sign": {"agree": 7, "disagree": 0}, "on_each_pair's_order": {"agree": 0, "disagree": 0, "too_close_to_tell": 21}, "mean_difference": -68.7, "mean_absolute_difference_as_percent_of_the_mean_size": 3.2, "mean_absolute_difference_in_changes_between_members_as_percent_of_their_mean_size": null}}}, {"quantity": "the harmonic wavenumber of the mean M–H stretch of MH₂, after the step, in cm⁻¹", "methods_and_checks": ["Plane-wave PAW DFT on slabs in VASP 6.6.1, with each method's force constants at its own minimum, for the atoms around the named group alone. In the quantity's name, M stands for an added group's central atom, A for one of the face's own atoms other than C, N, O or a chalcogen, and Hal for a halogen. A mean is over r²SCAN+rVV10's modes of that motion, by our code's assignment, whatever their phase or intensity, so neither it nor a highest mode need be where a member's band peaks. The other methods' modes are matched to those. Anharmonicity, which these values lack, lowers a stretch of H by about 4%, or more if it's hydrogen-bonded. Against 31 measured bands of groups on semiconductors, r²SCAN+rVV10's wavenumbers (with anharmonicity for stretches of H, and otherwise harmonic) are a median 0.6% off, or 12 cm⁻¹, with 12 too high. 30 are within 6%, and the worst is 7% off. Of 23 differences of 20 cm⁻¹ or more between like bands, 23 have the right sign, and their median error is 30%. That passed our marks, which were a median of 2.5%, nine in ten within 6%, four signs in five, and differences to 50%."], "members": [{"member": "AsH₃(g) → AsH₂* + H*", "note": "Here it's the mean As–H stretch of AsH₂ on Si.", "r²SCAN+rVV10": 2139.0, "rev-vdW-DF2": 2046.0, "PBEsol": 2070.0}, {"member": "BH₃(g) → BH₂* + H*", "note": "Here it's the mean B–H stretch of BH₂ on Si. Its own record lists a doubt.", "r²SCAN+rVV10": 2604.0, "rev-vdW-DF2": 2542.0}, {"member": "PH₃(g) → PH₂* + H*", "note": "Here it's the mean P–H stretch of PH₂ on Si.", "r²SCAN+rVV10": 2354.0, "rev-vdW-DF2": 2262.0, "PBEsol": 2277.0}, {"member": "SiH₃CH₃(g) → SiH₂CH₃* + H*", "note": "Here it's the mean Si–H stretch of SiH₂ on C and Si.", "r²SCAN+rVV10": 2180.0, "rev-vdW-DF2": 2108.0, "PBEsol": 2120.0}, {"member": "Si₂H₆(g) → Si₂H₅* + H*", "note": "Here it's the mean Si–H stretch of SiH₂ on two Si.", "r²SCAN+rVV10": 2183.0, "rev-vdW-DF2": 2110.0, "PBEsol": 2115.0}], "agreement": {"margin": 10.0, "all methods": {"on_each_member's_sign": {"agree": 5, "disagree": 0}, "on_each_pair's_order": {"agree": 9, "disagree": 0, "too_close_to_tell": 1}}, "rev-vdW-DF2 against r²SCAN+rVV10": {"on_each_member's_sign": {"agree": 5, "disagree": 0}, "on_each_pair's_order": {"agree": 9, "disagree": 0, "too_close_to_tell": 1}, "mean_difference": -78.4, "mean_absolute_difference_as_percent_of_the_mean_size": 3.4, "mean_absolute_difference_in_changes_between_members_as_percent_of_their_mean_size": 7.4}, "PBEsol against r²SCAN+rVV10": {"on_each_member's_sign": {"agree": 4, "disagree": 0}, "on_each_pair's_order": {"agree": 5, "disagree": 0, "too_close_to_tell": 1}, "mean_difference": -68.5, "mean_absolute_difference_as_percent_of_the_mean_size": 3.1, "mean_absolute_difference_in_changes_between_members_as_percent_of_their_mean_size": 8.0}}}, {"quantity": "the harmonic wavenumber of the mean scissor of MH₂, after the step, in cm⁻¹", "methods_and_checks": ["Plane-wave PAW DFT on slabs in VASP 6.6.1, with each method's force constants at its own minimum, for the atoms around the named group alone. In the quantity's name, M stands for an added group's central atom, A for one of the face's own atoms other than C, N, O or a chalcogen, and Hal for a halogen. A mean is over r²SCAN+rVV10's modes of that motion, by our code's assignment, whatever their phase or intensity, so neither it nor a highest mode need be where a member's band peaks. The other methods' modes are matched to those. Anharmonicity, which these values lack, lowers a stretch of H by about 4%, or more if it's hydrogen-bonded. Against 31 measured bands of groups on semiconductors, r²SCAN+rVV10's wavenumbers (with anharmonicity for stretches of H, and otherwise harmonic) are a median 0.6% off, or 12 cm⁻¹, with 12 too high. 30 are within 6%, and the worst is 7% off. Of 23 differences of 20 cm⁻¹ or more between like bands, 23 have the right sign, and their median error is 30%. That passed our marks, which were a median of 2.5%, nine in ten within 6%, four signs in five, and differences to 50%."], "members": [{"member": "AsH₃(g) → AsH₂* + H*", "note": "Here it's the mean scissor of AsH₂ on Si.", "r²SCAN+rVV10": 972.0, "rev-vdW-DF2": 938.0, "PBEsol": 927.0}, {"member": "BH₃(g) → BH₂* + H*", "note": "Here it's the mean scissor of BH₂ on Si. Its own record lists a doubt.", "r²SCAN+rVV10": 1099.0, "rev-vdW-DF2": 1064.0}, {"member": "PH₃(g) → PH₂* + H*", "note": "Here it's the mean scissor of PH₂ on Si.", "r²SCAN+rVV10": 1072.0, "rev-vdW-DF2": 1044.0, "PBEsol": 1025.0}, {"member": "SiH₃CH₃(g) → SiH₂CH₃* + H*", "note": "Here it's the mean scissor of SiH₂ on C and Si.", "r²SCAN+rVV10": 933.0, "rev-vdW-DF2": 900.0, "PBEsol": 884.0}], "agreement": {"margin": 10.0, "all methods": {"on_each_member's_sign": {"agree": 4, "disagree": 0}, "on_each_pair's_order": {"agree": 6, "disagree": 0}}, "rev-vdW-DF2 against r²SCAN+rVV10": {"on_each_member's_sign": {"agree": 4, "disagree": 0}, "on_each_pair's_order": {"agree": 6, "disagree": 0}, "mean_difference": -32.5, "mean_absolute_difference_as_percent_of_the_mean_size": 3.2, "mean_absolute_difference_in_changes_between_members_as_percent_of_their_mean_size": 3.7}, "PBEsol against r²SCAN+rVV10": {"on_each_member's_sign": {"agree": 3, "disagree": 0}, "on_each_pair's_order": {"agree": 3, "disagree": 0}, "mean_difference": -47.0, "mean_absolute_difference_as_percent_of_the_mean_size": 4.7, "mean_absolute_difference_in_changes_between_members_as_percent_of_their_mean_size": 2.9}}}, {"quantity": "the harmonic wavenumber of the highest heavy-atom stretch of MH₂, after the step, in cm⁻¹", "methods_and_checks": ["Plane-wave PAW DFT on slabs in VASP 6.6.1, with each method's force constants at its own minimum, for the atoms around the named group alone. In the quantity's name, M stands for an added group's central atom, A for one of the face's own atoms other than C, N, O or a chalcogen, and Hal for a halogen. A mean is over r²SCAN+rVV10's modes of that motion, by our code's assignment, whatever their phase or intensity, so neither it nor a highest mode need be where a member's band peaks. The other methods' modes are matched to those. Anharmonicity, which these values lack, lowers a stretch of H by about 4%, or more if it's hydrogen-bonded. Against 31 measured bands of groups on semiconductors, r²SCAN+rVV10's wavenumbers (with anharmonicity for stretches of H, and otherwise harmonic) are a median 0.6% off, or 12 cm⁻¹, with 12 too high. 30 are within 6%, and the worst is 7% off. Of 23 differences of 20 cm⁻¹ or more between like bands, 23 have the right sign, and their median error is 30%. That passed our marks, which were a median of 2.5%, nine in ten within 6%, four signs in five, and differences to 50%."], "members": [{"member": "BH₃(g) → BH₂* + H*", "note": "Here it's the highest heavy-atom stretch of BH₂ on Si. Its own record lists a doubt.", "r²SCAN+rVV10": 696.0, "rev-vdW-DF2": 680.0}, {"member": "PH₃(g) → PH₂* + H*", "note": "Here it's the highest heavy-atom stretch of PH₂ on Si.", "r²SCAN+rVV10": 463.0, "rev-vdW-DF2": 441.0, "PBEsol": 450.0}], "agreement": {"margin": 10.0, "all methods": {"on_each_member's_sign": {"agree": 2, "disagree": 0}, "on_each_pair's_order": {"agree": 1, "disagree": 0}}, "rev-vdW-DF2 against r²SCAN+rVV10": {"on_each_member's_sign": {"agree": 2, "disagree": 0}, "on_each_pair's_order": {"agree": 1, "disagree": 0}, "mean_difference": -19.0, "mean_absolute_difference_as_percent_of_the_mean_size": 3.3, "mean_absolute_difference_in_changes_between_members_as_percent_of_their_mean_size": 2.6}}}, {"quantity": "the harmonic wavenumber of the mean M–H stretch of MH₃, after the step, in cm⁻¹", "methods_and_checks": ["Plane-wave PAW DFT on slabs in VASP 6.6.1, with each method's force constants at its own minimum, for the atoms around the named group alone. In the quantity's name, M stands for an added group's central atom, A for one of the face's own atoms other than C, N, O or a chalcogen, and Hal for a halogen. A mean is over r²SCAN+rVV10's modes of that motion, by our code's assignment, whatever their phase or intensity, so neither it nor a highest mode need be where a member's band peaks. The other methods' modes are matched to those. Anharmonicity, which these values lack, lowers a stretch of H by about 4%, or more if it's hydrogen-bonded. Against 31 measured bands of groups on semiconductors, r²SCAN+rVV10's wavenumbers (with anharmonicity for stretches of H, and otherwise harmonic) are a median 0.6% off, or 12 cm⁻¹, with 12 too high. 30 are within 6%, and the worst is 7% off. Of 23 differences of 20 cm⁻¹ or more between like bands, 23 have the right sign, and their median error is 30%. That passed our marks, which were a median of 2.5%, nine in ten within 6%, four signs in five, and differences to 50%."], "members": [{"member": "GeH₄(g) → GeH₃* + H*", "note": "Here it's the mean Ge–H stretch of GeH₃ on Si.", "r²SCAN+rVV10": 2129.0, "rev-vdW-DF2": 2044.0, "PBEsol": 2075.0}, {"member": "SiH₄(g) → SiH₃* + H*", "note": "Here it's the mean Si–H stretch of SiH₃ on Si.", "r²SCAN+rVV10": 2200.0, "rev-vdW-DF2": 2126.0, "PBEsol": 2138.0}], "agreement": {"margin": 10.0, "all methods": {"on_each_member's_sign": {"agree": 2, "disagree": 0}, "on_each_pair's_order": {"agree": 1, "disagree": 0}}, "rev-vdW-DF2 against r²SCAN+rVV10": {"on_each_member's_sign": {"agree": 2, "disagree": 0}, "on_each_pair's_order": {"agree": 1, "disagree": 0}, "mean_difference": -79.5, "mean_absolute_difference_as_percent_of_the_mean_size": 3.7, "mean_absolute_difference_in_changes_between_members_as_percent_of_their_mean_size": 15.5}, "PBEsol against r²SCAN+rVV10": {"on_each_member's_sign": {"agree": 2, "disagree": 0}, "on_each_pair's_order": {"agree": 1, "disagree": 0}, "mean_difference": -58.0, "mean_absolute_difference_as_percent_of_the_mean_size": 2.7, "mean_absolute_difference_in_changes_between_members_as_percent_of_their_mean_size": 11.3}}}, {"quantity": "the harmonic wavenumber of the mean umbrella of MH₃, after the step, in cm⁻¹", "methods_and_checks": ["Plane-wave PAW DFT on slabs in VASP 6.6.1, with each method's force constants at its own minimum, for the atoms around the named group alone. In the quantity's name, M stands for an added group's central atom, A for one of the face's own atoms other than C, N, O or a chalcogen, and Hal for a halogen. A mean is over r²SCAN+rVV10's modes of that motion, by our code's assignment, whatever their phase or intensity, so neither it nor a highest mode need be where a member's band peaks. The other methods' modes are matched to those. Anharmonicity, which these values lack, lowers a stretch of H by about 4%, or more if it's hydrogen-bonded. Against 31 measured bands of groups on semiconductors, r²SCAN+rVV10's wavenumbers (with anharmonicity for stretches of H, and otherwise harmonic) are a median 0.6% off, or 12 cm⁻¹, with 12 too high. 30 are within 6%, and the worst is 7% off. Of 23 differences of 20 cm⁻¹ or more between like bands, 23 have the right sign, and their median error is 30%. That passed our marks, which were a median of 2.5%, nine in ten within 6%, four signs in five, and differences to 50%."], "members": [{"member": "GeH₄(g) → GeH₃* + H*", "note": "Here it's the mean umbrella of GeH₃ on Si.", "r²SCAN+rVV10": 773.0, "rev-vdW-DF2": 747.0, "PBEsol": 737.0}, {"member": "SiH₄(g) → SiH₃* + H*", "note": "Here it's the mean umbrella of SiH₃ on Si.", "r²SCAN+rVV10": 857.0, "rev-vdW-DF2": 830.0, "PBEsol": 805.0}, {"member": "Si₂H₆(g) → Si₂H₅* + H*", "note": "Here it's the mean umbrella of SiH₃ on Si.", "r²SCAN+rVV10": 829.0, "rev-vdW-DF2": 804.0, "PBEsol": 746.0}], "agreement": {"margin": 10.0, "all methods": {"on_each_member's_sign": {"agree": 3, "disagree": 0}, "on_each_pair's_order": {"agree": 2, "disagree": 0, "too_close_to_tell": 1}}, "rev-vdW-DF2 against r²SCAN+rVV10": {"on_each_member's_sign": {"agree": 3, "disagree": 0}, "on_each_pair's_order": {"agree": 3, "disagree": 0}, "mean_difference": -26.0, "mean_absolute_difference_as_percent_of_the_mean_size": 3.2, "mean_absolute_difference_in_changes_between_members_as_percent_of_their_mean_size": 2.4}, "PBEsol against r²SCAN+rVV10": {"on_each_member's_sign": {"agree": 3, "disagree": 0}, "on_each_pair's_order": {"agree": 2, "disagree": 0, "too_close_to_tell": 1}, "mean_difference": -57.0, "mean_absolute_difference_as_percent_of_the_mean_size": 7.0, "mean_absolute_difference_in_changes_between_members_as_percent_of_their_mean_size": 56.0}}}, {"quantity": "the harmonic wavenumber of the highest heavy-atom stretch of MH₃, after the step, in cm⁻¹", "methods_and_checks": ["Plane-wave PAW DFT on slabs in VASP 6.6.1, with each method's force constants at its own minimum, for the atoms around the named group alone. In the quantity's name, M stands for an added group's central atom, A for one of the face's own atoms other than C, N, O or a chalcogen, and Hal for a halogen. A mean is over r²SCAN+rVV10's modes of that motion, by our code's assignment, whatever their phase or intensity, so neither it nor a highest mode need be where a member's band peaks. The other methods' modes are matched to those. Anharmonicity, which these values lack, lowers a stretch of H by about 4%, or more if it's hydrogen-bonded. Against 31 measured bands of groups on semiconductors, r²SCAN+rVV10's wavenumbers (with anharmonicity for stretches of H, and otherwise harmonic) are a median 0.6% off, or 12 cm⁻¹, with 12 too high. 30 are within 6%, and the worst is 7% off. Of 23 differences of 20 cm⁻¹ or more between like bands, 23 have the right sign, and their median error is 30%. That passed our marks, which were a median of 2.5%, nine in ten within 6%, four signs in five, and differences to 50%."], "members": [{"member": "GeH₄(g) → GeH₃* + H*", "note": "Here it's the highest heavy-atom stretch of GeH₃ on Si.", "r²SCAN+rVV10": 417.0, "rev-vdW-DF2": 402.0, "PBEsol": 404.0}, {"member": "SiH₄(g) → SiH₃* + H*", "note": "Here it's the highest heavy-atom stretch of SiH₃ on Si.", "r²SCAN+rVV10": 466.0, "rev-vdW-DF2": 450.0, "PBEsol": 451.0}], "agreement": {"margin": 10.0, "all methods": {"on_each_member's_sign": {"agree": 2, "disagree": 0}, "on_each_pair's_order": {"agree": 1, "disagree": 0}}, "rev-vdW-DF2 against r²SCAN+rVV10": {"on_each_member's_sign": {"agree": 2, "disagree": 0}, "on_each_pair's_order": {"agree": 1, "disagree": 0}, "mean_difference": -15.5, "mean_absolute_difference_as_percent_of_the_mean_size": 3.5, "mean_absolute_difference_in_changes_between_members_as_percent_of_their_mean_size": 2.0}, "PBEsol against r²SCAN+rVV10": {"on_each_member's_sign": {"agree": 2, "disagree": 0}, "on_each_pair's_order": {"agree": 1, "disagree": 0}, "mean_difference": -14.0, "mean_absolute_difference_as_percent_of_the_mean_size": 3.2, "mean_absolute_difference_in_changes_between_members_as_percent_of_their_mean_size": 4.1}}}]}